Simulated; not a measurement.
{"formula": "MnPdAuZn", "space_group": "I-4m2", "property": "orbital make-up of the electronic states", "method": {"name": "r²SCAN, with Löwdin's projections of the states", "program": "our DFT code", "known_error": "In our tests on 61 crystals, our DFT code and VASP agreed within 0.05 eV on a centre and 1 point on a share nine times in ten, but another choice of orbitals often changes a share by 10 to 60% of itself, and typically moves a centre by 0.1 eV, or by 0.3 for an early metal's d and 0.7 for a metal's p."}, "notes": ["Our DFT code projects the states on free atoms' orbitals, made orthogonal by Löwdin's method, and our own script averages over energy, so counts and shares are approximate.", "A shell's centre is the mean energy of the middle 80% of its filled states, over all its element's atoms, and its marks are the means around their 10% and 90% points. Its count includes its share of the bonds, so a formally empty shell has one too.", "In our tests against measurement (in arXiv:1505.05245 and arXiv:2007.11150), r²SCAN put the d states of Zn and Cd 1.6 to 3.2 eV too high.", "Energies are from the Fermi level, and states are counted down to −12 eV, or −17 for Zn 3d. A shell may have gaps between its marks, so its centre is a mean and needn't be a level. Weight in a distant band can pull a mark far out, and the centre too.", "Densities of states are of both spins, and are converged to about 5%, except beside narrow peaks and in dips. Those at the Fermi level are averaged over about 0.1 eV, so beside a steep edge they take in its tail.", "These states are calculated without spin–orbit coupling, which would split Au 5d.", "The remaining notes are on the crystal's structure and ground state.", "r²SCAN can give a metal moments that are too large, or that the real one lacks, and can choose the wrong order."], "caution": "Some of these results are doubtful; see the notes after them.", "values": {"filled_shells": {"Mn 3d": {"electrons_per_atom": 5.5, "centre_eV": -3.39, "lower_mark_eV": -5.5, "upper_mark_eV": -1.7}, "Pd 4d": {"electrons_per_atom": 9.5, "centre_eV": -3.14, "lower_mark_eV": -5.3, "upper_mark_eV": -1.8}, "Au 5d": {"electrons_per_atom": 9.7, "centre_eV": -5.26, "lower_mark_eV": -6.7, "upper_mark_eV": -3.2}, "Zn 3d": {"electrons_per_atom": 10.0, "centre_eV": -7.56, "lower_mark_eV": -7.8, "upper_mark_eV": -6.5}}, "states_at_the_fermi_level_per_eV_per_atom": 0.3, "mean_states_per_eV_per_atom_in_ranges_from_the_fermi_level": {"−1.5 to 0 eV": 0.37, "−0.3 to 0 eV": 0.33, "0 to 0.3 eV": 0.29, "0 to 1.5 eV": 0.44}, "shares_at_the_fermi_level_percent": {"Mn 3d": 20, "Pd 4d": 14, "Au 5d": 6, "the rest": 61}, "states_at_the_fermi_level_per_eV_per_atom_of_its_element": {"Mn 3d": 0.24, "Pd 4d": 0.17, "Au 5d": 0.067, "Zn 3d": 0.004}}, "structure": {"cell": {"a": 4.491, "c": 6.029}, "sites": [["Mn", "2a", 0, 0, 0], ["Pd", "2c", 0, 0.5, 0.25], ["Au", "2d", 0, 0.5, 0.75], ["Zn", "2b", 0, 0, 0.5]], "relaxed_in": "r²SCAN", "starting_structure": "a calculated one from the Alexandria database"}, "ground_state": {"method": "r²SCAN", "program": "our DFT code", "energy_above_hull_meV_per_atom": 60, "magnetic_order": "antiferromagnetic"}, "notes_on_the_results": {"notes": ["Within 1.5 eV of the Fermi level the density of states, per eV and atom and averaged over about 0.1 eV, is highest (0.72) at +1.35 eV. Within 1.5 eV of the Fermi level it is lowest (0.27) at +0.30 eV.", "The rest of the states lies in shells that aren't named, such as most elements' outer s, or in no orbital, as between the atoms. At the Fermi level it is so large that the named shells are a poor description. Most metals' empty p shells aren't projected on, so their neighbours' counts and shares take in part of that weight.", "The remaining notes are on the crystal's structure and ground state.", "The crystal's relaxation began in space group F-43m with 4 atoms in the primitive cell, and didn't keep that symmetry.", "A non-collinear magnetic order, of which none was calculated, is likely to be lower."]}, "run_times": {"this_property": ["Our DFT code, r²SCAN single point with density of states (16 atoms, 7×7×7 k-mesh, 12×12×12 k-mesh for the density of states, spin-polarised): 69 s on 16 vCPUs (AMD EPYC)."]}}